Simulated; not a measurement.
{"formula": "Sr3CrNb2O9", "space_group": "P-3m1", "property": "lattice thermal conductivity", "of": {"temperature_K": 300}, "method": {"name": "harmonic phonons by finite displacements in r²SCAN+U", "program": "Our DFT code for the forces and phonopy 4.13 for the interpolation, with our own scripts for the force constants and sums", "known_error": "In our tests of r²SCAN, 11 of 136 crystals with a measured structure had an imaginary mode, and in 7 crystals whose lowest mode was at 20i to 73i cm⁻¹, VASP's lay within 9 cm⁻¹ of it."}, "notes": ["The electrons are smeared by 0.15 eV, which weakens any anomaly that comes from the Fermi surface.", "r²SCAN can invent an imaginary mode in a magnetic metal: in our test it gave a stable ferromagnet (hcp Co) a large one, in two programs.", "The k-points can move a metal's low modes far: in our tests a denser mesh raised one by half in one metal, and made a large imaginary one real in another.", "The remaining notes are on the crystal's structure and ground state.", "r²SCAN+U can choose the wrong magnetic order, or give one to a crystal that really has none."], "caution": "Some of these results are doubtful; see the notes after them.", "values": {"conductivity_W_per_m_K": null}, "structure": {"cell": {"a": 5.621, "c": 6.894}, "sites": [["Sr", "1a", 0, 0, 0], ["Sr", "2d", "1/3", "2/3", 0.3392], ["Cr", "1b", 0, 0, 0.5], ["Nb", "2d", "1/3", "2/3", 0.8244], ["O", "3e", 0.5, 0, 0], ["O", "6i", 0.1654, 0.8346, 0.6653]], "relaxed_in": "r²SCAN+U (U = 1 eV on Cr)", "starting_structure": "a calculated one from the Alexandria database"}, "ground_state": {"method": "r²SCAN+U", "program": "our DFT code", "energy_above_hull_meV_per_atom": 14, "magnetic_order": "ferromagnetic"}, "notes_on_the_results": {"notes": ["No conductivity was calculated, since the Boltzmann equation needs every phonon to be real.", "The imaginary modes weren't calculated again with more k-points, although too few can make one where the bands are steep.", "There are imaginary modes at 2 of the 4 wavevectors that were calculated. The lowest calculated mode is 91i cm⁻¹ at A. It has 100% of its kinetic energy on O. O moves furthest. So the crystal, as calculated, would distort at 0 K, unless zero-point motion prevents it. Heat can make such a structure stable, which harmonic phonons can't show.", "The remaining notes are on the crystal's structure and ground state.", "The lowest calculated mixture of competing phases rests on the fitted energy of Cr, with which that metal's compounds are usually off by 0.1 eV for each of its atoms, and seldom by over 0.3. Alloys and other metal-rich compounds of Cr are left out in r²SCAN+U, and one of them might lower the mixture.", "The Cr ions lie on a symmetry axis and, by a rough count from the net moment, may have their d level partly filled. Uniform strains that split it led to no clearly lower state, but no run started from a Jahn–Teller distortion that alternates from ion to ion. So r²SCAN+U could have missed a gap that needs such a distortion, or an order of the orbitals or charges.", "The ground state's Fermi level lies about 0.8 eV above a gap of about 1.5 eV, with 1 electron between them for every 15 atoms.", "The crystal comes out as a metal with its U, which suits insulators: a U favours moments, and an order of charges or orbitals that would open a gap can be missed."]}, "run_times": {"this_property": ["Our DFT code, r²SCAN+U single point, 53 runs (spin-polarised): from 13 s (15 atoms, 288 k-points) to 2.5 min (30 atoms, 144 k-points) on 16 vCPUs (AMD EPYC), summing to 75 min.", "phonopy, phonon spectrum and thermal properties from given force constants (15 atoms): 2 s on 4 vCPUs (AMD EPYC).", "phonopy, phonon density of states from given force constants (15 atoms): 2 s on 4 vCPUs (AMD EPYC).", "Together these used 20 vCPU-hours."]}}